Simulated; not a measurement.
{"material": "amorphous SiO₂/largely crystalline HfO₂ with an oxide layer of 75% Y and 25% Ta", "family": "dipole layers between amorphous silica and largely crystalline hafnia", "design": {"dopant": "Y", "codopant": "Ta", "share": 25}, "added_cations_1e14_per_cm2": {"Ta": 1.81, "Y": 5.44}, "method": "Learned potentials made this structure. NEP89 quenched the two films, and PET-MAD relaxed them, and then, with every mass set to 25 u, melted the middle of the stack at 5000 K, held it at 3200 K for 4.5 ps, cooled it to 1400 K in 9 ps and then to 100 K, and relaxed it. r²SCAN at 500 eV (PAW, Γ point, dipole correction) then relaxed it for up to 12 steps, towards 0.12 eV/Å. Atoms tagged 0 stayed where the potentials put them, and those tagged 2 moved as one body. The undoped stacks' and crystalline oxides' values were calculated beforehand in the DFT code, with the same PAW files. A threshold shift is the vacuum step of a blank, which is the same stack with a layer of HfO₂, less this stack's.", "check_against_measurements": "This method missed its check: for six elements, differences between mean shifts were 0.32 V off, where 0.25 was allowed and predicting no change gives 0.44. That supports a large change's direction, and not its size. The other quantities are unchecked. Measured with Y alone, in other stacks: −0.14 V for 0.1 nm of its oxide, and −0.22 V for 0.7 nm (Zheng et al., IEEE Transactions on Electron Devices, 2022).", "limits": "There is no silicon channel, gate metal or fixed charge, and the layer was put at the interface by hand. The potentials have no explicit long-range electrostatics. PET-MAD's energies favour large dipoles more than r²SCAN's do, so it probably exaggerates differences between layers. The slab's free faces can set its gap. The melt's height is fixed by an assumed volume for each oxide, which the added thickness mostly repeats.", "note": "This is one small glass. Its step scatters from glass to glass by 0.6 to 1.2 V, depending on the layer, so only the mean of many is a prediction. A state's shares are as the DFT code divides it among the atoms, and another division would give other shares.", "zero_of_the_shifts": "The blank only adds HfO₂ to HfO₂, which should shift nothing, yet its vacuum step lies 0.26 ± 0.05 V from that of the stack with no layer, for an unknown cause. So the zero of these shifts is unsure by about that much, and those from the blank were mostly more negative than the measured ones. This layer's mean shift is negative from the blank and positive from the stack with no layer, so the calculation doesn't show which way it moves a threshold.", "threshold_shift_of_all_cells_V": {"mean": -0.205, "standard_error": 0.072, "cells": 128, "mean_from_the_stack_with_no_layer": 0.06}, "r2SCAN": {"vacuum_step_hafnia_less_silica_eV": -2.42, "slab_gap_eV": 3.632, "highest_filled_state_shares": {"O": 0.95, "Si": 0.03, "Hf": 0.0, "Y": 0.02, "Ta": 0.0}, "lowest_empty_state_shares": {"O": 0.4, "Si": 0.0, "Hf": 0.6, "Y": 0.0, "Ta": 0.0}, "threshold_shift_V": 1.191, "largest_force_left_eV_per_angstrom": 0.074, "dopants": {"Ta": {"effective_coordination_number": 4.21, "oxygen_bond_angstrom": 1.9, "share_of_its_oxygens_on_Si": 0.0, "share_of_its_oxygens_on_Hf": 0.6}, "Y": {"effective_coordination_number": 4.54, "oxygen_bond_angstrom": 2.215, "share_of_its_oxygens_on_Si": 0.59, "share_of_its_oxygens_on_Hf": 0.27}}, "Si_O_Si_bridges": 41, "oxygens_on_one_Si": 14, "O_O_bonds": 0}, "structure_from_the_learned_potentials": {"cell_angstrom": [10.5, 10.5, 29.0], "elements": "O Si O O Si Si O O O O O Si O Si O Si O O Si O O O O Si Si O Si O Si O Si O O O Si Si O O Si O O O Si O Si O Si Si Si O O O Si Si O O O Si O O O O O O O Si O O O O O O O O O Hf Hf O O O O O O O O Hf O O O O O O O Hf O O O O O O Hf Hf O O O O Hf O Hf Hf O O O Hf Hf O O O O Hf O O O Hf O Hf O O O Hf Hf Hf O Hf O Hf O Hf Hf Hf Hf O O Hf O O O O Y Y O Y Ta O O O Y O Y O O O O Y Ta O", "tags": "1000001100100110001011011011110010101011100100010011000011100010000010102122111222221221122212122111122111111221111212211121222222222211112211111111111111111111111111", "positions_angstrom": [[8.4, 9.717, 9.472], [5.124, 1.172, 6.045], [5.323, 3.706, 8.383], [8.865, 1.651, 5.748], [7.66, 2.62, 6.266], [10.136, 1.412, 6.718], [4.904, 1.21, 12.574], [3.681, 0.595, 10.196], [8.237, 4.099, 6.014], [4.528, 6.225, 8.389], [1.767, 0.255, 12.493], [8.641, 9.618, 7.874], [7.549, 8.554, 5.023], [2.337, 4.318, 13.592], [2.642, 3.423, 12.204], [0.167, 6.698, 8.409], [8.772, 8.165, 7.172], [3.753, 8.69, 8.85], [2.912, 10.025, 9.252], [9.89, 0.076, 7.596], [9.584, 4.168, 9.995], [0.79, 4.124, 13.994], [0.75, 8.021, 7.612], [7.416, 3.08, 16.037], [1.044, 9.631, 11.632], [2.434, 0.303, 7.908], [5.972, 8.317, 11.183], [4.616, 7.857, 11.927], [2.156, 3.932, 10.734], [3.364, 4.386, 9.807], [5.025, 7.752, 8.433], [9.002, 6.321, 5.204], [5.948, 1.882, 10.131], [10.246, 2.674, 7.746], [8.855, 0.267, 10.653], [6.013, 2.256, 8.579], [9.918, 9.829, 11.503], [3.163, 4.462, 6.985], [10.283, 2.814, 9.379], [1.194, 5.178, 11.139], [5.859, 9.914, 10.945], [3.552, 1.296, 5.664], [1.809, 5.321, 6.683], [2.866, 5.801, 13.642], [9.44, 5.14, 6.232], [1.423, 5.681, 8.236], [2.34, 0.419, 6.298], [10.133, 5.478, 10.829], [8.935, 7.883, 5.564], [7.305, 10.165, 7.15], [1.64, 9.506, 10.127], [7.876, 0.87, 11.727], [4.047, 4.688, 8.377], [1.264, 8.144, 6.063], [5.156, 1.198, 7.682], [0.493, 4.634, 5.963], [6.111, 7.768, 9.63], [5.08, 0.796, 11.006], [9.63, 1.495, 9.973], [9.471, 5.82, 7.71], [0.996, 1.225, 5.893], [10.416, 8.448, 5.16], [9.316, 5.775, 12.18], [2.024, 6.709, 5.817], [6.22, 2.295, 5.554], [6.49, 9.203, 6.102], [7.465, 2.416, 7.871], [5.609, 8.139, 6.957], [10.168, 6.857, 9.928], [2.268, 9.375, 5.776], [1.317, 2.83, 9.904], [5.518, 10.246, 5.367], [4.531, 4.96, 23.927], [5.656, 6.52, 18.345], [7.015, 10.209, 22.16], [8.49, 3.21, 23.546], [4.341, 6.71, 19.917], [3.644, 1.458, 16.265], [0.105, 0.219, 18.092], [1.765, 3.206, 22.161], [4.533, 8.458, 23.924], [7.012, 3.211, 22.164], [9.737, 3.218, 21.959], [4.533, 1.459, 23.924], [1.073, 1.153, 15.782], [5.9, 4.96, 22.454], [4.49, 10.212, 21.967], [1.036, 8.238, 12.491], [0.221, 8.592, 16.109], [1.765, 6.706, 22.163], [2.091, 1.454, 23.974], [9.785, 1.462, 23.913], [0.424, 1.468, 20.399], [0.652, 4.957, 22.446], [8.491, 1.804, 19.696], [7.345, 8.461, 23.975], [2.09, 4.954, 23.976], [7.753, 1.704, 16.882], [2.995, 10.088, 17.841], [5.708, 1.566, 20.33], [6.875, 1.259, 18.698], [0.655, 8.456, 22.444], [4.486, 6.712, 21.968], [8.203, 6.936, 18.494], [7.867, 9.945, 19.063], [8.521, 4.755, 19.814], [4.001, 10.018, 19.737], [5.702, 4.9, 20.355], [4.079, 3.459, 16.37], [0.655, 1.456, 22.443], [7.346, 1.459, 23.974], [5.305, 8.381, 16.667], [5.476, 10.323, 18.242], [9.707, 10.369, 19.806], [6.92, 4.987, 18.645], [2.091, 8.458, 23.974], [2.97, 5.136, 16.728], [7.014, 6.709, 22.164], [1.768, 10.207, 22.158], [1.773, 4.816, 18.226], [3.198, 3.342, 14.587], [0.194, 6.314, 17.933], [9.784, 4.962, 23.92], [9.92, 3.172, 19.849], [9.785, 8.458, 23.915], [8.491, 6.708, 23.547], [4.485, 3.215, 21.969], [9.738, 6.71, 21.959], [7.343, 4.959, 23.977], [3.236, 3.205, 23.553], [8.491, 10.208, 23.544], [5.902, 1.459, 22.452], [9.741, 10.21, 21.959], [3.237, 10.206, 23.55], [5.783, 0.27, 15.317], [9.743, 6.546, 19.811], [10.383, 8.445, 20.164], [6.634, 8.426, 18.178], [3.237, 6.706, 23.553], [5.903, 8.46, 22.452], [4.248, 3.053, 19.851], [0.541, 5.001, 20.26], [3.17, 1.325, 19.92], [1.846, 1.258, 17.587], [2.999, 3.027, 18.12], [0.508, 3.214, 18.154], [5.708, 3.228, 18.301], [3.35, 9.538, 14.78], [7.051, 0.92, 13.642], [9.65, 0.114, 16.007], [8.179, 8.729, 16.751], [9.337, 4.635, 14.012], [9.514, 7.392, 16.647], [3.186, 5.029, 19.672], [3.1, 8.229, 19.847], [5.69, 8.437, 20.174], [9.136, 8.198, 13.003], [5.893, 3.355, 15.583], [2.97, 1.194, 13.916], [8.671, 10.0, 14.186], [7.898, 4.39, 16.891], [7.301, 8.034, 12.05], [8.196, 2.819, 14.607], [3.056, 7.838, 13.299], [4.422, 9.989, 16.27], [9.163, 6.584, 14.993]]}, "structure_after_r2SCAN": {"cell_angstrom": [10.5, 10.5, 29.0], "elements": "O Si O O Si Si O O O O O Si O Si O Si O O Si O O O O Si Si O Si O Si O Si O O O Si Si O O Si O O O Si O Si O Si Si Si O O O Si Si O O O Si O O O O O O O Si O O O O O O O O O Hf Hf O O O O O O O O Hf O O O O O O O Hf O O O O O O Hf Hf O O O O Hf O Hf Hf O O O Hf Hf O O O O Hf O O O Hf O Hf O O O Hf Hf Hf O Hf O Hf O Hf Hf Hf Hf O O Hf O O O O Y Y O Y Ta O O O Y O Y O O O O Y Ta O", "tags": "1000001100100110001011011011110010101011100100010011000011100010000010102122111222221221122212122111122111111221111212211121222222222211112211111111111111111111111111", "positions_angstrom": [[8.439, 9.679, 9.471], [5.124, 1.172, 6.045], [5.323, 3.706, 8.383], [8.865, 1.651, 5.748], [7.66, 2.62, 6.266], [10.136, 1.412, 6.718], [5.024, 1.042, 12.597], [3.722, 0.527, 10.232], [8.237, 4.099, 6.014], [4.528, 6.225, 8.389], [1.842, -0.039, 12.548], [8.641, 9.618, 7.874], [7.549, 8.554, 5.023], [2.643, 4.006, 13.618], [2.784, 3.241, 12.146], [0.167, 6.698, 8.409], [8.772, 8.165, 7.172], [3.753, 8.69, 8.85], [2.922, 10.019, 9.245], [9.89, 0.076, 7.596], [9.662, 4.062, 9.987], [1.113, 3.849, 14.111], [0.75, 8.021, 7.612], [7.86, 2.547, 15.912], [1.095, 9.428, 11.6], [2.434, 0.303, 7.908], [6.038, 8.242, 11.128], [4.679, 7.739, 11.832], [2.245, 3.842, 10.738], [3.405, 4.419, 9.828], [5.025, 7.752, 8.433], [9.002, 6.321, 5.204], [5.964, 1.837, 10.126], [10.246, 2.674, 7.746], [8.982, 0.179, 10.642], [6.013, 2.256, 8.579], [9.975, 9.66, 11.484], [3.163, 4.462, 6.985], [10.384, 2.728, 9.367], [1.246, 5.042, 11.206], [5.951, 9.846, 10.934], [3.552, 1.296, 5.664], [1.809, 5.321, 6.683], [3.188, 5.487, 13.655], [9.44, 5.14, 6.232], [1.423, 5.681, 8.236], [2.34, 0.419, 6.298], [10.206, 5.364, 10.811], [8.935, 7.883, 5.564], [7.305, 10.165, 7.15], [1.648, 9.461, 10.084], [8.009, 0.839, 11.684], [4.047, 4.688, 8.377], [1.264, 8.144, 6.063], [5.156, 1.198, 7.682], [0.493, 4.634, 5.963], [6.169, 7.747, 9.57], [5.146, 0.718, 11.006], [9.834, 1.374, 9.992], [9.471, 5.82, 7.71], [0.996, 1.225, 5.893], [10.416, 8.448, 5.16], [9.388, 5.593, 12.176], [2.024, 6.709, 5.817], [6.22, 2.295, 5.554], [6.49, 9.203, 6.102], [7.465, 2.416, 7.871], [5.609, 8.139, 6.957], [10.212, 6.772, 9.957], [2.268, 9.375, 5.776], [1.431, 2.778, 9.843], [5.518, 10.246, 5.367], [5.02, 4.404, 23.779], [6.125, 5.986, 18.214], [7.505, 9.653, 22.011], [8.98, 2.654, 23.398], [4.809, 6.177, 19.776], [4.017, 0.964, 16.156], [0.513, -0.329, 17.931], [2.255, 2.65, 22.012], [5.022, 7.902, 23.776], [7.502, 2.654, 22.016], [10.227, 2.662, 21.811], [5.023, 0.903, 23.776], [1.451, 0.721, 15.67], [6.39, 4.404, 22.306], [4.98, 9.655, 21.819], [1.093, 7.976, 12.359], [0.605, 8.129, 15.836], [2.255, 6.15, 22.015], [2.58, 0.898, 23.826], [10.275, 0.906, 23.764], [0.9, 0.913, 20.239], [1.141, 4.401, 22.298], [8.96, 1.261, 19.534], [7.834, 7.905, 23.827], [2.58, 4.398, 23.828], [8.213, 1.177, 16.756], [3.401, 9.6, 17.754], [6.191, 1.029, 20.192], [7.329, 0.705, 18.564], [1.144, 7.899, 22.295], [4.976, 6.156, 21.82], [8.66, 6.416, 18.367], [8.293, 9.407, 18.967], [9.004, 4.213, 19.654], [4.463, 9.495, 19.616], [6.18, 4.353, 20.217], [4.531, 2.938, 16.26], [1.145, 0.9, 22.294], [7.835, 0.902, 23.826], [5.667, 7.843, 16.568], [5.91, 9.79, 18.115], [10.156, 9.818, 19.652], [7.382, 4.461, 18.517], [2.58, 7.902, 23.826], [3.508, 4.648, 16.702], [7.504, 6.153, 22.016], [2.257, 9.651, 22.009], [2.242, 4.29, 18.12], [3.538, 2.963, 14.524], [0.669, 5.817, 17.782], [10.273, 4.406, 23.772], [10.382, 2.62, 19.706], [10.275, 7.902, 23.767], [8.981, 6.152, 23.399], [4.975, 2.659, 21.821], [10.228, 6.154, 21.81], [7.833, 4.403, 23.829], [3.726, 2.649, 23.405], [8.981, 9.652, 23.396], [6.392, 0.903, 22.304], [10.231, 9.654, 21.81], [3.727, 9.65, 23.402], [6.133, -0.279, 15.252], [10.218, 6.004, 19.641], [10.85, 7.901, 20.017], [7.065, 7.897, 18.024], [3.727, 6.149, 23.405], [6.393, 7.904, 22.304], [4.708, 2.524, 19.717], [1.021, 4.45, 20.108], [3.656, 0.804, 19.844], [2.232, 0.77, 17.469], [3.424, 2.504, 18.017], [0.951, 2.679, 18.007], [6.137, 2.699, 18.154], [3.635, 9.096, 14.69], [7.228, 0.614, 13.589], [10.006, -0.335, 15.833], [8.614, 8.26, 16.657], [9.636, 4.239, 13.878], [9.96, 6.929, 16.516], [3.653, 4.495, 19.58], [3.574, 7.695, 19.722], [6.158, 7.893, 20.044], [9.227, 7.907, 12.879], [6.324, 2.68, 15.412], [3.156, 0.795, 13.931], [8.873, 9.68, 14.1], [8.274, 3.87, 16.757], [7.356, 7.937, 11.998], [8.66, 2.352, 14.502], [3.125, 7.51, 13.172], [4.767, 9.441, 16.161], [9.429, 6.116, 14.948]]}, "run_times": ["melt and quench of 2 cells with the learned potential PET-MAD, 64 runs (166 atoms): 3,038 to 5,411 s each on 4 vCPUs (AMD EPYC).", "r²SCAN relaxation, 128 runs (166 atoms): 117 to 782 s each on 16 vCPUs (AMD EPYC, Intel Xeon).", "HSE06 single point, 4 runs (166 atoms): 373 to 841 s each on 16 vCPUs (AMD EPYC, Intel Xeon)."]}